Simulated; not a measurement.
{"formula": "La2NiIr3Al4", "space_group": "P-4m2", "property": "orbital make-up of the electronic states", "method": {"name": "r²SCAN, with Löwdin's projections of the states", "program": "our DFT code", "known_error": "In our tests on 61 crystals, our DFT code and VASP agreed within 0.05 eV on a centre and 1 point on a share nine times in ten, but another choice of orbitals often changes a share by 10 to 60% of itself, and typically moves a centre by 0.1 eV, or by 0.3 for an early metal's d and 0.7 for a metal's p."}, "notes": ["Our DFT code projects the states on free atoms' orbitals, made orthogonal by Löwdin's method, and our own script averages over energy, so counts and shares are approximate.", "A shell's centre is the mean energy of the middle 80% of its filled states, over all its element's atoms, and its marks are the means around their 10% and 90% points. Its count includes its share of the bonds, so a formally empty shell has one too.", "Energies are from the Fermi level, and states are counted down to −12 eV, or −17 for La 5d and Al 3p. A shell may have gaps between its marks, so its centre is a mean and needn't be a level. Weight in a distant band can pull a mark far out, and the centre too.", "Densities of states are of both spins, and are converged to about 5%, except beside narrow peaks and in dips. Those at the Fermi level are averaged over about 0.1 eV, so beside a steep edge they take in its tail.", "The rest of the states lies in shells that aren't named, such as most elements' outer s, or in no orbital, as between the atoms. Most metals' empty p shells aren't projected on, so their neighbours' counts and shares take in part of that weight.", "The d shell of La is wide enough to take in part of the neighbours' states, so its weight in the filled states and at the Fermi level can be too high.", "The f shell of La is empty in the free atom, so its count is mixed in from other states, and its weight in the filled states and at the Fermi level depends much on the projection.", "These states are calculated without spin–orbit coupling, which would split Ir 5d."], "structure": {"cell": {"a": 4.221, "c": 10.437}, "sites": [["La", "2g", 0, 0.5, 0.2438], ["Ni", "1a", 0, 0, 0], ["Ir", "1b", 0.5, 0.5, 0], ["Ir", "2g", 0, 0.5, 0.6358], ["Al", "1c", 0.5, 0.5, 0.5], ["Al", "1d", 0, 0, 0.5], ["Al", "2g", 0, 0.5, 0.8829]], "relaxed_in": "r²SCAN", "starting_structure": "a calculated one from the Alexandria database"}, "values": {"filled_shells": {"La 5d": {"electrons_per_atom": 2.1, "centre_eV": -2.95, "lower_mark_eV": -6.3, "upper_mark_eV": -0.4}, "La 4f": {"electrons_per_atom": 0.2, "centre_eV": -2.14, "lower_mark_eV": -4.4, "upper_mark_eV": -0.3}, "Ni 3d": {"electrons_per_atom": 8.9, "centre_eV": -2.06, "lower_mark_eV": -3.3, "upper_mark_eV": -1.4}, "Ir 5d": {"electrons_per_atom": 8.2, "centre_eV": -2.91, "lower_mark_eV": -4.5, "upper_mark_eV": -1.6}, "Al 3p": {"electrons_per_atom": 2.0, "centre_eV": -3.42, "lower_mark_eV": -6.8, "upper_mark_eV": -0.6}}, "states_at_the_fermi_level_per_eV_per_atom": 0.57, "mean_states_per_eV_per_atom_in_ranges_from_the_fermi_level": {"−1.5 to 0 eV": 0.45, "−0.3 to 0 eV": 0.47, "0 to 0.3 eV": 0.84, "0 to 1.5 eV": 0.62}, "shares_at_the_fermi_level_percent": {"Al 3p": 30, "La 5d": 24, "Ir 5d": 22, "Ni 3d": 8, "La 4f": 3, "the rest": 13}, "states_at_the_fermi_level_per_eV_per_atom_of_its_element": {"La 5d": 0.68, "La 4f": 0.084, "Ni 3d": 0.47, "Ir 5d": 0.42, "Al 3p": 0.43}}, "ground_state": {"method": "r²SCAN", "program": "our DFT code", "energy_above_hull_meV_per_atom": 34, "magnetic_order": "none"}, "notes_on_the_results": {"notes": ["Within 1.5 eV of the Fermi level the density of states, per eV and atom and averaged over about 0.1 eV, is highest (0.95) at +0.25 eV. It stays above half of that from −0.13 to +0.97 eV. Within 1.5 eV of the Fermi level it is lowest (0.28) at −0.90 eV."]}, "run_times": {"this_property": ["Our DFT code, r²SCAN single point with density of states (10 atoms, 324 k-points, 1,792-point k-mesh for the density of states): 29 s on 16 vCPUs (AMD EPYC)."]}}